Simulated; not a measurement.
{"formula": "KNiIrCl6", "space_group": "P312", "property": "magnetic ground state among collinear orders", "method": {"name": "r²SCAN+U+rVV10 (U = 2.4 eV on Ni)", "program": "dft", "known_error": "On oxides and halides with a U in our tests, it told rightly whether a magnet has a net moment or is an antiferromagnet in 158 of 184, missed measured ordered moments by 0.3 μB on average, and gave an order to 10 of 11 that really have none. Its competing phases and elements may have used any of our builds. Put on one zero, their energies agreed within 0.13 meV per atom in nine of ten, but about one magnetic run in fifty ended in another state."}, "notes": ["The moments are spins alone, and a site's is that within a sphere whose radius is about 0.4 of its atom's shortest bond.", "The values with spin–orbit coupling rest on a further run, with no atom moved and the spins started along c. All the others leave it out.", "In our tests on five chlorides and bromides, the gap in r²SCAN with a U was up to 1.5 eV too narrow.", "With spin–orbit coupling a gap in r²SCAN+U+rVV10 is usually too narrow, so it needn't be nearer the real one than the gap without."], "caution": "Some of these results are doubtful; see the notes after them.", "structure": {"cell": {"a": 6.141, "c": 6.929}, "sites": [["K", "1a", 0, 0, 0], ["Ni", "1d", "1/3", "2/3", 0.5], ["Ir", "1f", "2/3", "1/3", 0.5], ["Cl", "6l", 0.3639, 0.0071, 0.3077]], "relaxed_in": "r²SCAN+U+rVV10 (U = 2.4 eV on Ni)", "starting_structure": "a calculated one from the Alexandria database"}, "values": {"magnetic_order": "ferromagnetic", "kind_of_order_is_decided_in_this_method": false, "net_moment_μB_per_formula_unit": 2.0, "magnetisation_T": 0.1, "site_moments_μB": {"Ni": 1.68, "Cl": 0.04}, "with_spin_orbit": {"sizes_of_spin_moments_μB": {"Ni": 1.68}, "net_spin_moment_μB_per_formula_unit": 2.0}, "without_it_on_the_same_k_points": {"sizes_of_spin_moments_μB": {"Ni": 1.68}, "net_spin_moment_μB_per_formula_unit": 2.0}, "list_of_orders": [{"order": "spins opposed in none of the Ni–Ni pairs at 6.14 Å and all at 6.93 Å", "energy_meV_per_magnetic_atom": -0.1}, {"order": "parallel spins", "energy_meV_per_magnetic_atom": 0}, {"order": "spins opposed in 2/3 of the Ni–Ni pairs at 6.14 Å and none at 6.93 Å", "energy_meV_per_magnetic_atom": 0.1}, {"order": "spins opposed in 2/3 of the Ni–Ni pairs at 6.14 Å and all at 6.93 Å", "energy_meV_per_magnetic_atom": 0.1}]}, "ground_state": {"method": "r²SCAN+U+rVV10", "program": "dft", "energy_above_hull_meV_per_atom": 22}, "notes_on_the_results": {"notes": ["By their coarse meshes of k-points, the list's energies can be several meV off.", "The lowest orders that were compared lie within 1 meV per magnetic atom of each other, so in this method the crystal would order only below about 10 K, if at all, unless other pairs of spins couple more strongly.", "The magnetic order is undecided, since the lowest states are too close to rank with confidence. One of them has opposed spins and no net moment, and the values are for another.", "No state is clearly lower than this one, of those found from five collinear starts. The list's distances and energies, per Ni, are from rougher runs with fewer k-points, on the structure relaxed from parallel spins. With the full k-points, and relaxed only where that promised a gain, the best other state lies 0.1 meV per Ni lower. That is so slight that parallel spins are shown by convention. The gap depends on the order: in r²SCAN+U+rVV10 and on the same k-points, another state, with opposed spins and no net moment, has a gap that is 0.05 eV wider. The list leaves out the state without moments, which lies at +2331."]}}